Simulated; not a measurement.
{"formula": "Pt8ZnAl2", "space_group": "C2/m", "property": "plasma frequency and Fermi velocity", "method": {"name": "r²SCAN", "program": "The DFT code and BoltzTraP2 26.3.1", "known_error": "In our tests on 28 metals, its plasma frequencies missed the measured ones by 13% in the median and were mostly too high, most of all in the magnets Fe and FeSn, at 1.7 and 2.6 times the measured."}, "notes": ["BoltzTraP2 interpolated the bands from 7352 irreducible k-points. The sums over the Fermi surface are at 300 K, without spin–orbit coupling. The plasma frequency is Drude's, unscreened. All electrons are taken to have one mean free path λ, which isn't calculated. Correlations that make electrons heavier are left out."], "values": {"plasma_frequency_eV": 3.47, "rms_fermi_velocity_1e5_m_per_s": 3.41, "resistivity_times_mean_free_path_1e-16_ohm_m2": 16.2, "lowest_plasma_frequency_eV": 3.14, "highest_plasma_frequency_eV": 3.94, "resistivity_times_mean_free_path_along_best_axis_1e-16_ohm_m2": 13.7, "resistivity_times_mean_free_path_along_worst_axis_1e-16_ohm_m2": 18.8}, "structure": {"cell": {"a": 13.734, "b": 3.999, "c": 6.225, "beta": 107.13}, "sites": [["Pt", "4i", 0.1007, 0, 0.4684], ["Pt", "4i", 0.1762, 0, 0.934], ["Pt", "4i", 0.3492, 0, 0.7811], ["Pt", "4i", 0.4551, 0, 0.2719], ["Zn", "2a", 0, 0, 0], ["Al", "4i", 0.2779, 0, 0.3462]], "relaxed_in": "r²SCAN", "starting_structure": "a calculated one from the Alexandria database"}, "ground_state": {"method": "r²SCAN", "program": "dft", "energy_above_hull_meV_per_atom": 80, "magnetic_order": "none"}, "notes_on_the_results": {"notes": ["The plasma frequency is 3.94 eV at 24° from c, 3.27 at 15° from [101] and 3.14 along b, with a root mean square of 3.47. On their own k-mesh, these sums have 0.59 states per eV and atom at the Fermi level.", "The resistivity times λ is 13.7 × 10⁻¹⁶ Ω m² at 22° from c, 17.0 along b and 18.8 at 13° from [101], with a harmonic mean of 16.2."]}, "run_times": {"this_property": ["r²SCAN single point with band energies, 17 runs (11 atoms, 315 k-points): from 12 s (bands at 128 k-points) to 62 s (bands at 1,050 k-points) on 16 vCPUs, summing to 8.8 min.", "BoltzTraP2, band interpolation and Boltzmann transport, 4 runs (11 atoms, 7 bands): from 7 s (128 irreducible k-points) to 38 s (2,799 irreducible k-points) on 4 vCPUs (AMD EPYC), summing to 66 s.", "BoltzTraP2, band interpolation and Boltzmann transport (11 atoms, 7 bands, 7,352 irreducible k-points): 2.2 min on 32 vCPUs (Intel Xeon).", "Together these used 3.6 vCPU-hours."]}}